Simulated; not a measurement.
{"material": "amorphous SiO₂/largely crystalline HfO₂ with an oxide layer of 50% Sc and 50% W", "family": "dipole layers between amorphous silica and largely crystalline hafnia", "design": {"dopant": "W", "codopant": "Sc", "share": 50}, "added_cations_1e14_per_cm2": {"Sc": 3.63, "W": 3.63}, "method": "Learned potentials made this structure. NEP89 quenched the two films, and PET-MAD relaxed them, and then, with every mass set to 25 u, melted the middle of the stack at 5000 K, held it at 3200 K for 4.5 ps, cooled it to 1400 K in 9 ps and then to 100 K, and relaxed it. r²SCAN at 500 eV (PAW, Γ point, dipole correction) then relaxed it for up to 12 steps, towards 0.12 eV/Å. Atoms tagged 0 stayed where the potentials put them, and those tagged 2 moved as one body. The undoped stacks' and crystalline oxides' values were calculated beforehand in the DFT code, with the same PAW files. A threshold shift is the vacuum step of a blank, which is the same stack with a layer of HfO₂, less this stack's.", "check_against_measurements": "This method missed its check: for six elements, differences between mean shifts were 0.32 V off, where 0.25 was allowed and predicting no change gives 0.44. That supports a large change's direction, and not its size. The other quantities are unchecked. Measured with Sc alone, in other stacks: −0.05 V for a whole film of its oxide, with fixed charge taken out (Adachi et al., ECS Transactions 11(4), 157, 2007). No measured shift was compared for W.", "limits": "There is no silicon channel, gate metal or fixed charge, and the layer was put at the interface by hand. The potentials have no explicit long-range electrostatics. PET-MAD's energies favour large dipoles more than r²SCAN's do, so it probably exaggerates differences between layers. The slab's free faces can set its gap. The melt's height is fixed by an assumed volume for each oxide, which the added thickness mostly repeats.", "note": "This is one small glass. Its step scatters from glass to glass by 0.6 to 1.2 V, depending on the layer, so only the mean of many is a prediction. A state's shares are as the DFT code divides it among the atoms, and another division would give other shares.", "zero_of_the_shifts": "The blank only adds HfO₂ to HfO₂, which should shift nothing, yet its vacuum step lies 0.26 ± 0.05 V from that of the stack with no layer, for an unknown cause. So the zero of these shifts is unsure by about that much, and those from the blank were mostly more negative than the measured ones. This layer's mean shift is negative from the blank and positive from the stack with no layer, so the calculation doesn't show which way it moves a threshold.", "threshold_shift_of_all_cells_V": {"mean": -0.121, "standard_error": 0.074, "cells": 128, "mean_from_the_stack_with_no_layer": 0.144}, "r2SCAN": {"vacuum_step_hafnia_less_silica_eV": -2.311, "slab_gap_eV": 3.246, "highest_filled_state_shares": {"Si": 0.03, "O": 0.94, "Hf": 0.0, "Sc": 0.02, "W": 0.0}, "lowest_empty_state_shares": {"Si": 0.01, "O": 0.38, "Hf": 0.03, "Sc": 0.03, "W": 0.55}, "threshold_shift_V": 0.695, "largest_force_left_eV_per_angstrom": 0.109, "dopants": {"Sc": {"effective_coordination_number": 5.09, "oxygen_bond_angstrom": 2.078, "share_of_its_oxygens_on_Si": 0.1, "share_of_its_oxygens_on_Hf": 0.65}, "W": {"effective_coordination_number": 4.97, "oxygen_bond_angstrom": 1.87, "share_of_its_oxygens_on_Si": 0.16, "share_of_its_oxygens_on_Hf": 0.37}}, "Si_O_Si_bridges": 45, "oxygens_on_one_Si": 6, "O_O_bonds": 0}, "structure_from_the_learned_potentials": {"cell_angstrom": [10.5, 10.5, 30.0], "elements": "Si O Si O O O O O O Si O O O O Si Si O Si O Si O O O O Si O Si Si O O Si O O Si Si Si O O O Si O Si O O O Si Si Si Si O O O O O O O O O O O Si Si O O Si O O Si O O O O Hf O O O O O O O O O O O Hf Hf Hf O Hf O O O O O Hf Hf O O Hf O Hf O O O Hf O O O O Hf Hf O O Hf O O O O Hf Hf O O Hf Hf O O Hf O O Hf O O O Hf Hf O O O Hf O Hf O Hf O O O O O O Sc W W O Sc O Sc O O Sc O O O O W O W O O O O", "tags": "11101010110010101110000110000110000010011010110111100110111000100001110011112122211211121222111221212222121122212221211121121112211112211221222211111111111111111111111111", "positions_angstrom": [[6.212, 9.779, 10.75], [10.392, 0.82, 10.296], [4.119, 10.147, 13.743], [9.895, 1.526, 6.335], [5.353, 0.618, 10.596], [2.95, 8.216, 5.613], [3.732, 8.904, 12.734], [3.954, 6.67, 9.038], [7.788, 4.813, 12.469], [8.294, 6.058, 11.548], [7.539, 0.433, 5.566], [5.524, 9.154, 5.538], [1.609, 7.396, 11.845], [8.316, 4.594, 7.978], [0.102, 0.291, 11.802], [4.426, 3.384, 8.861], [7.54, 3.744, 17.513], [7.263, 4.505, 9.216], [1.762, 2.467, 10.804], [0.412, 2.685, 6.878], [1.203, 8.597, 7.524], [1.874, 0.763, 8.502], [1.94, 2.366, 6.462], [7.475, 5.885, 10.122], [8.079, 9.044, 12.751], [10.326, 4.081, 6.313], [7.068, 9.426, 6.008], [8.041, 10.284, 8.608], [0.317, 2.795, 8.507], [5.566, 8.484, 10.073], [0.615, 6.803, 10.691], [9.375, 7.399, 7.558], [2.1, 6.208, 7.107], [9.219, 7.242, 5.941], [4.06, 9.236, 6.268], [2.875, 1.327, 7.312], [9.898, 5.936, 11.293], [3.12, 4.274, 8.532], [8.546, 5.795, 5.616], [7.416, 3.294, 11.979], [6.606, 9.531, 12.276], [1.636, 7.568, 6.334], [9.384, 9.801, 12.197], [5.764, 4.244, 8.508], [7.563, 3.327, 10.33], [4.877, 1.85, 11.548], [8.265, 1.59, 6.444], [4.197, 8.241, 9.262], [2.48, 8.77, 11.699], [4.35, 2.917, 10.43], [7.666, 10.061, 10.114], [0.289, 7.352, 5.408], [3.415, 0.221, 6.269], [2.747, 3.58, 19.298], [3.009, 8.847, 10.17], [9.588, 9.929, 8.272], [5.928, 2.772, 12.331], [4.041, 1.024, 12.747], [8.263, 2.235, 12.834], [7.849, 1.303, 8.022], [10.303, 8.498, 8.322], [2.657, 5.803, 8.582], [1.467, 5.913, 9.662], [7.112, 9.356, 7.64], [8.732, 4.411, 6.435], [4.313, 8.902, 7.819], [8.168, 8.371, 5.407], [1.021, 1.756, 9.559], [1.504, 10.012, 11.948], [10.486, 8.062, 9.867], [4.19, 2.051, 7.958], [7.878, 3.098, 5.942], [2.569, 7.364, 20.463], [1.233, 9.335, 17.086], [0.674, 6.044, 20.894], [6.047, 7.361, 15.46], [0.712, 4.294, 24.592], [4.58, 3.852, 16.995], [4.214, 4.295, 24.592], [0.713, 9.544, 24.593], [9.465, 1.885, 22.583], [2.41, 0.502, 19.124], [0.596, 1.328, 17.345], [7.713, 9.543, 24.592], [7.713, 10.122, 19.016], [4.174, 4.878, 18.699], [5.837, 7.31, 20.469], [4.215, 9.543, 24.592], [0.6, 10.317, 18.951], [5.964, 9.86, 22.773], [5.962, 1.887, 22.583], [9.465, 9.86, 22.772], [8.495, 8.101, 16.176], [9.424, 8.973, 18.654], [0.849, 4.717, 19.238], [2.463, 8.393, 24.163], [4.21, 7.103, 24.53], [0.909, 8.544, 20.151], [9.464, 3.144, 24.165], [2.838, 10.235, 14.768], [4.214, 5.728, 23.062], [7.716, 4.294, 24.593], [7.716, 7.102, 24.533], [4.215, 1.853, 24.54], [9.544, 7.447, 20.283], [2.463, 4.612, 22.774], [7.499, 8.495, 20.208], [4.237, 1.139, 20.974], [9.465, 4.608, 22.77], [5.964, 3.143, 24.166], [9.465, 8.392, 24.164], [7.649, 0.616, 20.908], [0.714, 7.102, 24.537], [4.215, 0.481, 23.067], [2.458, 7.139, 22.579], [4.19, 5.91, 20.911], [0.715, 1.853, 24.538], [2.482, 6.136, 18.827], [7.421, 4.594, 19.36], [9.111, 1.456, 14.409], [2.466, 1.891, 22.585], [6.372, 1.167, 18.655], [9.466, 2.272, 20.583], [2.464, 3.145, 24.167], [0.566, 0.747, 20.89], [0.138, 0.21, 15.039], [2.405, 1.91, 20.441], [5.965, 4.611, 22.775], [5.965, 7.136, 22.581], [6.02, 1.919, 20.499], [7.863, 6.029, 20.811], [7.642, 3.201, 20.83], [5.539, 3.655, 19.593], [7.715, 0.478, 23.065], [0.713, 5.73, 23.063], [9.266, 1.071, 18.932], [9.805, 3.181, 15.292], [7.714, 1.852, 24.535], [0.715, 0.48, 23.066], [9.93, 6.401, 18.633], [7.716, 5.727, 23.063], [9.467, 7.136, 22.581], [5.964, 8.393, 24.163], [2.465, 9.864, 22.776], [0.514, 4.055, 17.305], [3.546, 3.498, 13.752], [1.808, 2.255, 14.927], [2.522, 4.655, 15.827], [3.136, 1.493, 16.645], [1.814, 2.773, 12.789], [1.62, 0.426, 16.052], [3.618, 2.972, 15.481], [8.046, 9.63, 14.279], [10.151, 7.713, 17.029], [0.752, 3.247, 20.686], [9.392, 2.73, 17.316], [8.05, 1.473, 16.145], [5.232, 2.188, 15.229], [6.302, 2.318, 16.924], [0.196, 1.502, 12.877], [0.91, 4.428, 13.594], [5.417, 9.864, 14.695], [8.106, 7.462, 12.371], [0.749, 4.538, 15.388], [9.402, 3.841, 19.211], [6.836, 8.842, 15.686], [0.175, 6.196, 15.665], [6.59, 9.412, 17.4], [4.236, 8.422, 20.214], [5.936, 6.081, 18.862]]}, "structure_after_r2SCAN": {"cell_angstrom": [10.5, 10.5, 30.0], "elements": "Si O Si O O O O O O Si O O O O Si Si O Si O Si O O O O Si O Si Si O O Si O O Si Si Si O O O Si O Si O O O Si Si Si Si O O O O O O O O O O O Si Si O O Si O O Si O O O O Hf O O O O O O O O O O O Hf Hf Hf O Hf O O O O O Hf Hf O O Hf O Hf O O O Hf O O O O Hf Hf O O Hf O O O O Hf Hf O O Hf Hf O O Hf O O Hf O O O Hf Hf O O O Hf O Hf O Hf O O O O O O Sc W W O Sc O Sc O O Sc O O O O W O W O O O O", "tags": "11101010110010101110000110000110000010011010110111100110111000100001110011112122211211121222111221212222121122212221211121121112211112211221222211111111111111111111111111", "positions_angstrom": [[6.194, 9.794, 10.736], [10.361, 0.807, 10.266], [4.024, 10.179, 13.692], [9.895, 1.526, 6.335], [5.347, 0.64, 10.599], [2.95, 8.216, 5.613], [3.67, 8.914, 12.711], [3.954, 6.67, 9.038], [7.76, 4.794, 12.453], [8.265, 6.041, 11.531], [7.539, 0.433, 5.566], [5.524, 9.154, 5.538], [1.572, 7.38, 11.84], [8.316, 4.594, 7.978], [0.05, 0.288, 11.775], [4.426, 3.384, 8.861], [7.362, 3.806, 17.375], [7.253, 4.508, 9.2], [1.749, 2.444, 10.769], [0.412, 2.685, 6.878], [1.203, 8.597, 7.524], [1.874, 0.763, 8.502], [1.94, 2.366, 6.462], [7.441, 5.884, 10.111], [8.031, 9.022, 12.74], [10.326, 4.081, 6.313], [7.068, 9.426, 6.008], [8.041, 10.284, 8.608], [0.317, 2.795, 8.507], [5.536, 8.499, 10.076], [0.59, 6.789, 10.676], [9.375, 7.399, 7.558], [2.1, 6.208, 7.107], [9.219, 7.242, 5.941], [4.06, 9.236, 6.268], [2.875, 1.327, 7.312], [9.864, 5.921, 11.258], [3.12, 4.274, 8.532], [8.546, 5.795, 5.616], [7.361, 3.29, 11.943], [6.569, 9.519, 12.259], [1.636, 7.568, 6.334], [9.327, 9.824, 12.223], [5.764, 4.244, 8.508], [7.526, 3.321, 10.307], [4.836, 1.868, 11.535], [8.265, 1.59, 6.444], [4.176, 8.244, 9.259], [2.424, 8.76, 11.674], [4.32, 2.933, 10.424], [7.654, 10.063, 10.112], [0.289, 7.352, 5.408], [3.415, 0.221, 6.269], [2.557, 3.697, 19.145], [2.967, 8.839, 10.15], [9.588, 9.929, 8.272], [5.869, 2.804, 12.334], [3.969, 1.043, 12.705], [8.192, 2.175, 12.738], [7.849, 1.303, 8.022], [10.303, 8.498, 8.322], [2.657, 5.803, 8.582], [1.462, 5.904, 9.662], [7.112, 9.356, 7.64], [8.732, 4.411, 6.435], [4.313, 8.902, 7.819], [8.168, 8.371, 5.407], [0.998, 1.735, 9.537], [1.442, 9.997, 11.934], [10.475, 8.061, 9.867], [4.19, 2.051, 7.958], [7.878, 3.098, 5.942], [2.37, 7.48, 20.293], [1.113, 9.394, 17.014], [0.467, 6.16, 20.751], [5.794, 7.373, 15.418], [0.493, 4.442, 24.43], [4.439, 3.922, 16.851], [3.995, 4.443, 24.43], [0.494, 9.692, 24.431], [9.246, 2.033, 22.421], [2.2, 0.596, 18.992], [0.406, 1.385, 17.199], [7.495, 9.69, 24.43], [7.515, 10.234, 18.868], [3.971, 4.981, 18.508], [5.628, 7.424, 20.292], [3.996, 9.691, 24.43], [0.388, 10.421, 18.83], [5.745, 10.008, 22.611], [5.743, 2.035, 22.421], [9.246, 10.008, 22.61], [8.26, 8.005, 16.15], [9.23, 9.08, 18.514], [0.652, 4.827, 19.099], [2.244, 8.541, 24.001], [3.991, 7.251, 24.368], [0.701, 8.653, 20.024], [9.246, 3.291, 24.003], [2.742, 10.278, 14.714], [3.995, 5.876, 22.9], [7.497, 4.442, 24.431], [7.497, 7.249, 24.371], [3.996, 2.001, 24.377], [9.334, 7.562, 20.127], [2.244, 4.76, 22.612], [7.285, 8.616, 20.065], [4.025, 1.269, 20.821], [9.246, 4.755, 22.608], [5.745, 3.291, 24.004], [9.246, 8.54, 24.002], [7.439, 0.746, 20.757], [0.495, 7.249, 24.374], [3.996, 0.629, 22.905], [2.239, 7.287, 22.417], [3.98, 6.046, 20.761], [0.496, 2.0, 24.376], [2.276, 6.252, 18.667], [7.211, 4.707, 19.183], [9.035, 1.447, 14.329], [2.247, 2.038, 22.422], [6.162, 1.266, 18.507], [9.246, 2.4, 20.423], [2.245, 3.293, 24.005], [0.346, 0.865, 20.741], [0.041, 0.184, 14.938], [2.203, 2.027, 20.275], [5.746, 4.758, 22.612], [5.746, 7.284, 22.419], [5.805, 2.045, 20.328], [7.64, 6.148, 20.65], [7.423, 3.322, 20.658], [5.32, 3.786, 19.449], [7.496, 0.626, 22.903], [0.494, 5.878, 22.901], [9.059, 1.191, 18.783], [9.666, 3.222, 15.164], [7.495, 1.999, 24.373], [0.496, 0.628, 22.904], [9.752, 6.508, 18.496], [7.497, 5.875, 22.901], [9.248, 7.284, 22.419], [5.745, 8.541, 24.0], [2.246, 10.012, 22.613], [0.336, 4.128, 17.191], [3.415, 3.56, 13.654], [1.658, 2.326, 14.84], [2.358, 4.719, 15.727], [2.973, 1.566, 16.582], [1.701, 2.833, 12.705], [1.501, 0.463, 15.974], [3.45, 3.034, 15.378], [7.954, 9.562, 14.279], [9.99, 7.777, 16.889], [0.55, 3.349, 20.526], [9.218, 2.81, 17.186], [7.916, 1.511, 16.037], [5.032, 2.186, 15.124], [6.163, 2.355, 16.754], [0.127, 1.529, 12.813], [0.778, 4.497, 13.484], [5.327, 9.902, 14.628], [8.077, 7.446, 12.353], [0.59, 4.595, 15.267], [9.2, 3.973, 19.078], [6.654, 8.819, 15.618], [0.018, 6.257, 15.54], [6.401, 9.465, 17.302], [4.029, 8.53, 20.02], [5.72, 6.193, 18.689]]}, "run_times": ["melt and quench of 2 cells with the learned potential PET-MAD, 64 runs (170 atoms): 4,254 to 5,451 s each on 4 vCPUs (AMD EPYC).", "r²SCAN relaxation, 128 runs (170 atoms): 150 to 1,060 s each on 16 vCPUs (AMD EPYC, Intel Xeon).", "HSE06 single point, 4 runs (170 atoms): 448 to 1,343 s each on 16 vCPUs (AMD EPYC, Intel Xeon)."]}